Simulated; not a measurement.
{"formula": "As", "space_group": "R-3m", "property": "relaxed structure and ground state", "method": {"name": "PBE+D3", "program": "dft", "in_general": "The crystal is relaxed with density functional theory in a plane-wave PAW code, using PBE+D3, with spin. That is PBE, a GGA functional, with the D3(BJ) correction for dispersion forces. DFT starts from a learned potential's guess (PET-MAD or PET-OMat) where that lies near the starting structure, and from the starting structure too where the guess goes far. A few collinear magnetic orders are tried wherever a moment survives, and the relaxation keeps the starting symmetry unless such an order lowers it. All this is at 0 K, for perfectly ordered crystals, without zero-point energy, spin–orbit coupling or a Hubbard U."}, "notes": ["Formation energy: 0.000 eV per atom, from grey As (space group R-3m)."], "structure": {"cell": {"a": 3.782, "c": 10.14}, "sites": [["As", "6c", 0, 0, 0.2301]], "relaxed_in": "PBE+D3", "starting_structure": "a measured one from the Crystallography Open Database", "before_relaxation": {"space_group": "R-3m", "cell": {"a": 3.76, "c": 10.547}, "sites": [["As", "6c", 0, 0, 0.2271]]}}, "values": {"volume_Å3_per_atom": 20.94, "density_g_per_cm3": 5.94, "formation_energy_eV_per_atom": 0.0, "band_gap_eV": 0.0, "magnetic_order": "none"}, "measured": ["Measured at 299 K: a = 3.760 Å and c = 10.547 Å (Schiferl and Barrett, Journal of Applied Crystallography, 1969; COD 9009652). The relaxed volume is 2.7% smaller. In the measured cell, the relaxed fractional coordinates put every atom within 0.04 Å of its measured place."], "notes_on_the_results": {"notes": ["Relaxed As: space group R-3m, 2 atoms in the primitive cell, 20.94 Å³ per atom, 5.94 g/cm³", "Neighbours: As has 6 As (3 at 2.53 and 3 at 3.03 Å).", "The strongest bonds, judged by their lengths, form layers, and the shortest contact between those is As–As at 3.03 Å.", "DFT ends in this structure both from the starting structure and from a learned potential's guess.", "Magnetism: no moments survive from a start with parallel spins.", "Band gap (PBE+D3): none, as the valence and conduction bands overlap, by at least 0.57 eV. The density of states at the Fermi level, averaged over about 0.1 eV, is 0.08 per eV per atom."]}, "run_times": {"this_calculation": ["PBE+D3 single point, 2 runs (2 atoms, spin-polarised): 2 s (196 k-points) and 4 s (6×6×6 k-mesh) on 4 vCPUs.", "PBE+D3 relaxation, 5 runs (2 atoms): from 4 s (1,024 k-points, 4 steps) to 68 s (2,048 k-points, 15 steps) on 4 vCPUs, summing to 1.9 min.", "PBE+D3 single point with band energies, 4 runs (2 atoms, 11×11×11 k-mesh): from 1 s (bands at 15 k-points) to 11 s (bands at 1,851 k-points) on 4 vCPUs, summing to 19 s.", "s-dftd3, D3 dispersion energies at several volumes (2 atoms): 2 s on 4 vCPUs (AMD EPYC).", "Together these used 9.3 vCPU-minutes."]}}